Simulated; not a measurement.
{"formula": "MgHf4Zn", "space_group": "P4/mmm", "property": "Bader charges", "method": {"name": "r²SCAN, with Bader's analysis of the density", "program": "our DFT code", "known_error": "In our tests on over 100 crystals, our DFT code's and VASP's mean charges of an element differed by 0.01 e in the median, and by about 0.3 e at most, in perchlorates, where our DFT code's match a calculation with all the electrons."}, "notes": ["A Bader charge is not an oxidation state: in a salt it's usually smaller, and in an alloy it also counts how the atoms share the space.", "Our own script averages the atoms' charges, and gives any maximum of the density on a bond between two like atoms of a non-metal or metalloid to those atoms.", "Electrons between the atoms, as in an electride, count as an atom's unless the density has a maximum there.", "The values leave out spin–orbit coupling."], "caution": "Some of these results are doubtful; see the notes after them.", "structure": {"cell": {"a": 3.189, "c": 12.385}, "sites": [["Mg", "1a", 0, 0, 0], ["Hf", "2g", 0, 0, 0.3558], ["Hf", "2h", 0.5, 0.5, 0.1883], ["Zn", "1d", 0.5, 0.5, 0.5]], "relaxed_in": "r²SCAN", "starting_structure": "a calculated one from the Alexandria database"}, "values": {"mean_charges_e": {"Mg": 1.23, "Hf": null, "Zn": -1.17}, "mean_basin_volumes_Å3": {"Mg": 9.1, "Hf": 23.7, "Zn": 19.9}, "electrons_outside_the_atoms_per_formula_unit": null}, "ground_state": {"method": "r²SCAN", "program": "our DFT code", "energy_above_hull_meV_per_atom": 21, "magnetic_order": "none"}, "notes_on_the_results": {"notes": ["The density has maxima away from the nuclei, whose 0.42 electrons per formula unit belong to no atom.", "Some are so faint that a small change of the density could remove them. Hf has +0.09 e with them and about −0.01 without, so its charge is not settled."]}, "run_times": {"this_property": ["Our DFT code, r²SCAN single point with Bader charges (6 atoms, 676 k-points): 56 s on 4 vCPUs (AMD EPYC)."]}}